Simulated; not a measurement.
{"formula": "In2Se2S", "space_group": "C2/m", "property": "point defect", "of": {"defect": "interstitial S"}, "method": {"name": "r²SCAN+rVV10 supercell at one k-point, searched from several starting structures in PBEsol, corrected for its size, and set against HSE06's band edges", "program": "VASP 6.6.1, with our DFT code for the band edges and the permittivity, and pydefect 0.10.1 for the correction"}, "notes": ["Charges from +4 to −2 were calculated, in a supercell of 50 atoms whose images lie 10.4 Å apart. There, at one mean-value k-point, away from Γ, VASP relaxed 25 defect structures with PBEsol, and then, with r²SCAN+rVV10, the best at each charge that the defect held. A relaxation stops, often at its first step in the second functional, once it is predicted to gain under 4 meV more in the first or 8 meV in the second, and that gain is counted. One that runs out of steps may have up to 50 meV left. The size correction (after Kumagai and Oba) uses a static permittivity of 8.2 to 15.2 by axis.", "The remaining notes are on the crystal's structure and ground state.", "The gap in r²SCAN+rVV10 is typically 20 to 30% too narrow, by our tests."], "caution": "Some of these results are doubtful; see the notes after them.", "structure": {"cell": {"a": 20.118, "b": 3.967, "c": 6.797, "beta": 88.14}, "sites": [["In", "4i", 0.1189, 0, 0.4444], ["In", "4i", 0.3357, 0, -0.0011], ["Se", "4i", 0.1009, 0, 0.8141], ["Se", "4i", 0.4396, 0, 0.7226], ["S", "4i", 0.2209, 0, 0.2099]], "relaxed_in": "r²SCAN+rVV10", "starting_structure": "a calculated one from the Alexandria database"}, "values": {"host_band_gap_eV": 1.99, "stable_charges": [2, 0], "further_charges_may_be_stable": true, "transition_levels": [{"charges": "+2/0", "above_valence_band_eV": 0.38, "below_conduction_band_eV": 1.61}], "formation_energy_with_fermi_level_at_valence_band_top_eV": {"+4": -0.43, "+2": -0.53, "0": 0.22, "-2": 4.23}, "formation_energy_with_fermi_level_in_mid_gap_eV": 0.22, "growth_for_these_energies": {"favours_the_defect": "most", "chemical_potentials_from_elements_at_0_K_eV": {"S": -0.16}, "in_equilibrium_with": ["the phases into which the crystal would decompose, in its place", "elemental Se", "solid In₂S₃ from the Materials Project", "solid In₂Se₃ (structure by analogy)"]}, "opposite_growth": {"chemical_potentials_from_elements_at_0_K_eV": {"S": -0.92}, "in_equilibrium_with": ["the phases into which the crystal would decompose, in its place", "solid In₂S₃ from the Materials Project", "solid In₂Se₃ (structure by analogy)", "solid InSe from the Materials Project"], "adds_to_formation_energy_eV": 0.75}}, "ground_state": {"method": "r²SCAN+rVV10", "program": "our DFT code", "energy_above_hull_meV_per_atom": 45, "magnetic_order": "none"}, "notes_on_the_results": {"notes": ["The perfect crystal gains by a distortion that a defect or a carrier set off in another calculation, so it is probably unstable at 0 K, and these numbers are for the undistorted form.", "Aligned by the mean electrostatic potential, HSE06's valence-band top lies 0.28 eV below r²SCAN+rVV10's, and its conduction-band bottom 0.16 eV above r²SCAN+rVV10's, whose gap is 1.55 eV with the supercell's settings. Unless it is said below, a deep level stays put while those edges move, so its depth changes by that edge's shift.", "The level (+2/0) takes more than one electron at once, and there the charge +1 lies at most 0.37 eV higher (which is what a free hole adds to the charge of 0), so the size of any negative U isn't known. No negative state was found to be stable in the gap (though the crossing (0/−2) lies only 0.02 eV inside the conduction band).", "At a charge of 0, it has 1 S at 2.01 Å. At a charge of +2, it has 2 S at 2.06 Å, and one S atom has moved 1.1 Å off its site.", "At a charge of −2 it or the atoms near it can rearrange, but the best such structure that was found misses being stable by 0.03 eV where it comes nearest: it has 4 In at 2.57 to 2.93 Å and 2 S at 3.01 to 3.10 Å, and one S atom has moved 1.0 Å away from it.", "These energies put the crystal 45 meV per atom above its competing phases of other formulas, so it is taken as level with them, which narrows the chemical potentials' range or fixes them. From its element at 0 K, whatever else that would form, it costs 0.16 eV less.", "At a charge of +4 and +3 at least one starting structure didn't settle, or rearranged the whole cell, and is left out. Not every starting structure settled in the search for a distortion that traps a hole at a charge of −2, so a lower state at a charge of −1 may have been missed.", "With the Fermi level at the valence-band top, the formation energy is 2.75 eV at a charge of −1. By these runs that charge is never stable, and in a larger cell the defect may not keep it.", "With the Fermi level less than 0.27 eV above the valence-band top its energy is below zero, so it would form until it had pushed the Fermi level back.", "The size correction reaches 2.3 eV, so the energy at a charge of +4 is less sure. Only its likeliest places were calculated, so a lower one may have been missed. Only the nearest neighbours are listed, so longer bonds may be left out.", "The remaining notes are on the crystal's structure and ground state.", "The crystal's relaxation moved far from the starting structure."], "on_the_method": {"known_error": "This sort of defect wasn't checked systematically, but donors' levels deeper than 0.1 eV were 0.4 eV from measured ones on average, and anion vacancies' 0.6 eV; formation energies were 0.5 eV off for Schottky and Frenkel pairs, nearly all in halides, and a like calculation of neutral oxygen vacancies was 0.8 eV off."}}, "run_times": {"this_property": ["Our DFT code, r²SCAN single point, 2 runs (10 atoms): 8 s (36 k-points) and 16 s (144 k-points) on 4 vCPUs (AMD EPYC).", "Our DFT code, r²SCAN single point with band energies (10 atoms, 36 k-points, bands at 99 k-points): 9 s on 16 vCPUs (AMD EPYC).", "Our DFT code, r²SCAN single point with band energies, 2 runs (10 atoms, 36 k-points): 8 s (bands at 15 k-points) and 17 s (bands at 59 k-points) on 4 vCPUs (AMD EPYC).", "Our DFT code, HSE06 single point with band energies (10 atoms, 36 k-points, bands at 6 k-points): 94 s on 16 vCPUs (Intel Xeon).", "Our DFT code, r²SCAN single point with band energies (10 atoms, 100 k-points, bands at 4 k-points): 13 s on 4 vCPUs (Intel Xeon).", "Our DFT code, r²SCAN DFPT Γ-point phonons, permittivity and Born charges with their ground state (10 atoms, 60 k-points, 240-point k-mesh for the density and further k-points of its own for the field's response): 96 s on 16 vCPUs (Intel Xeon).", "pydefect, finite-size charge corrections, 29 runs: 2 to 4 s each on 4 vCPUs (AMD EPYC), summing to 77 s.", "Its runs, timed or not, include those on the perfect crystal, and any on an element, but not those behind its hull of competing phases."]}}